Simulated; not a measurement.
{"formula": "Zr6Ni16Ge7", "space_group": "Fm-3m", "property": "phonon-limited electrical resistivity", "method": {"name": "Harmonic phonons and their coupling to the electrons by linear response in r²SCAN, without spin–orbit coupling, and then the Boltzmann equation, whose result our own script scales to the converged plasma energy", "program": "dft", "known_error": "In our tests it gave 0.35 to 1.6 times the measured resistivities of 37 compounds, and typically 0.85 times."}, "notes": ["The mesh of phonons stands for a supercell 12 Å wide. The electrons' smearing of 0.4 eV, with which the phonons were calculated, can hide a weak charge-density wave. For the sums over the Fermi surface, the phonons and their coupling were interpolated onto a much denser mesh.", "The wire is a square one along an edge of the cubic cell, whose walls scatter every electron diffusely. Wires in other directions may differ: in our two tests on cubic metals, they gave up to 7% more in NiAl, and about twice as much in ReO₃.", "In our tests on 20 superconductors, λ in r²SCAN was typically 1.5 times the value inferred from experiment."], "caution": "Some of these results are doubtful; see the notes after them.", "values": {"resistivity_300K_microohm_cm": 73, "resistivity_rise_300K_percent_per_K": 0.37, "resistivity_77K_microohm_cm": 9.7, "resistivity_of_8nm_wire_along_best_of_three_axes_300K_microohm_cm": 100, "current_weighted_mean_free_path_300K_nm": 3.9, "drude_lifetime_300K_fs": 18, "electronic_thermal_conductivity_by_wiedemann_franz_300K_W_per_m_K": 10, "plasma_energy_eV": 1.9, "root_mean_square_fermi_speed_1e6_m_per_s": 0.2, "states_of_both_spins_at_fermi_level_per_eV_per_atom": 0.5, "electron_phonon_coupling_lambda": 0.24, "transport_electron_phonon_coupling": 0.25, "phonon_energy_below_which_half_of_the_transport_coupling_lies_meV": 21, "phonon_energy_below_which_half_of_the_resistivity_at_77K_lies_meV": 18}, "structure": {"cell": {"a": 11.568}, "sites": [["Zr", "24e", 0.2923, 0, 0], ["Ni", "32f", 0.1187, 0.1187, 0.1187], ["Ni", "32f", 0.3306, 0.3306, 0.3306], ["Ge", "4a", 0, 0, 0], ["Ge", "24d", 0, 0.25, 0.25]], "relaxed_in": "r²SCAN", "starting_structure": "a calculated one from the Materials Project"}, "ground_state": {"method": "r²SCAN", "program": "dft", "energy_above_hull_meV_per_atom": 0, "magnetic_order": "none"}, "notes_on_the_results": {"notes": ["The density of states is averaged over much less than 0.1 eV, and a mean over that range differs from it.", "In μΩ cm, the resistivity is 1207 times the transport coupling, λ_tr, over the square of the plasma energy in eV, times 0.94 for how fully 300 K excites the phonons, and times 0.98 for the rest: the current favours the states that scatter least, and the bands change within kT of the Fermi level. The rise with temperature and the value at 77 K are by Ziman's formula, which at 77 K lay 10 to 80% above the full Boltzmann equation in our tests.", "The mean free path isn't scaled to the converged plasma energy, and its convergence with the mesh for the Fermi surface wasn't checked. With an eighth of the points on the mesh for the Fermi surface, the resistivity comes out within 1%, and the wire's differs by under 1%. The full mesh's density of states is within 3% of the converged one. The phonons' own mesh wasn't refined. At q = (0.5, 0.5, 0.5) in the reciprocal axes of the cell that is given, where a distortion would double the primitive cell, the phonons are merely interpolated, so an instability there could be missed."]}, "run_times": {"this_property": ["r²SCAN single point, 2 runs (29 atoms): 8 s (3×3×3 k-mesh) and 44 s (6×6×6 k-mesh) on 4 vCPUs.", "r²SCAN relaxation (29 atoms, 5×5×5 k-mesh, 2 steps): 8 s on 16 vCPUs (AMD EPYC).", "r²SCAN DFPT electron–phonon coupling with its ground state, Boltzmann resistivity and Eliashberg equations (29 atoms, 108 k-points, 4-point q-mesh, 2,048-point fine k- and q-mesh): 2.5 h on 60 vCPUs (Intel Xeon).", "Together these used 150 vCPU-hours."]}}